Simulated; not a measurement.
{"formula": "Sc4In2O9", "space_group": "P-3c1", "property": "refractive index and optical absorption", "method": {"name": "r²SCAN by independent particles, moved to HSE06's gap, without excitons, local fields, phonons or spin–orbit coupling", "program": "dft", "known_error": "In our tests on 54 crystals with direct gaps over 1.2 eV, it missed the refractive index measured below the gap by 3% on average, while Abbe numbers were about a quarter too high, and absorption near the edge was often only half the measured."}, "notes": ["The remaining notes are on the crystal's structure and ground state.", "The gap in r²SCAN is typically 20 to 30% too narrow, by our tests."], "values": {"refractive_index_at_long_wavelengths": 2.0, "electronic_permittivity": 4.0, "refractive_index_at_589_nm": 2.04, "refractive_index_at_589_nm_by_polarisation": {"across c": 2.06, "along c": 2.0}, "birefringence_at_long_wavelengths": 0.057, "birefringence_at_589_nm": 0.061, "abbe_number": 37, "onset_of_direct_absorption_at_1_per_μm_eV": 5.57, "onset_above_band_gap_eV": 0.14, "onset_of_direct_absorption_at_10_per_μm_eV": 5.92, "direct_absorption_at_589_nm_per_μm": 0, "efficiency_of_an_ideal_solar_cell_0.5_μm_thick_by_direct_absorption_percent": 0.0}, "structure": {"cell": {"a": 5.382, "c": 14.412}, "sites": [["Sc", "4d", "1/3", "2/3", 0.022], ["Sc", "4d", "1/3", "2/3", 0.3116], ["In", "4c", 0, 0, 0.1426], ["O", "6f", 0.3069, 0, 0.25], ["O", "12g", 0.0339, 0.3764, 0.9177]], "relaxed_in": "r²SCAN", "starting_structure": "a calculated one from the Alexandria database"}, "ground_state": {"method": "r²SCAN", "program": "dft", "energy_above_hull_meV_per_atom": 45, "magnetic_order": "none"}, "notes_on_the_results": {"notes": ["Every transition is moved up by 0.99 eV, which makes the least direct gap 5.43 eV, as in HSE06. That is also its band gap.", "The transition across r²SCAN's least direct gap, at Γ, is weak: its Kane energy 2|p|²/m is 0.01 eV, as a mean over polarisations (0.02 across c and 0.00 along c). That is summed over the 2 transitions within about 0.03 eV of the lowest. The first transition at that point whose mean Kane energy is 1 eV or more lies 0.18 eV higher.", "The polarisations' onsets lie close together: their spread, from where one reaches 1 per μm to where all do, is 0.06 eV.", "Up to 12 eV, the mean ε₂, smoothed, has peaks of 6.2 at 7.5 eV and 6.7 at 9.6 eV.", "The onsets share the error of HSE06's gap. In our tests on crystals other than halides to which it gave 4 to 6 eV, HSE06 missed 14 measured band gaps by 0.4 eV on average, nearly always too narrow, and 28 edges of absorption by as much, either way."]}, "run_times": {"this_property": ["HSE06 single point with band energies (30 atoms, 36 k-points, bands at 3 k-points): 47 s on 16 vCPUs (Intel Xeon 6975P-C).", "r²SCAN single point with independent-particle optics, 2 runs (30 atoms, 54 k-points): 27 s (1 k-point for the optics, 89 empty bands) and 23 min (122 empty bands) on 4 vCPUs (AMD EPYC).", "Together these used 1.8 vCPU-hours."]}}